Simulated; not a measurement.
{"formula": "Co6Ge2B", "space_group": "Amm2", "property": "altermagnetism and spin splitting", "method": {"name": "r²SCAN", "program": "dft", "known_error": "Its classing of a given order agreed with a second analysis for all 137 antiferromagnets in our tests, so it is as sure as the calculated order and structure."}, "notes": ["The remaining notes are on the crystal's structure and ground state.", "r²SCAN puts the magnetic metals Cr, Fe and Co too low in energy beside many of their compounds, so one that has been made can seem unstable, most of all where that element is among its competing phases.", "r²SCAN can give a metal moments that are too large, or that the real one lacks, and can choose the wrong order."], "values": {"is_altermagnet": false, "largest_spin_moment_within_a_sphere_μB": 1.49}, "structure": {"cell": {"a": 2.784, "b": 11.089, "c": 6.23}, "sites": [["Co", "2a", 0, 0, 0], ["Co", "2b", 0.5, 0, 0.3575], ["Co", "4d", 0, 0.1171, 0.6361], ["Co", "4e", 0.5, 0.1836, 0.9554], ["Ge", "4d", 0, 0.1739, 0.2664], ["B", "2b", 0.5, 0, 0.7532]], "relaxed_in": "r²SCAN", "starting_structure": "a calculated one from the Open Quantum Materials Database"}, "ground_state": {"method": "r²SCAN", "program": "dft", "energy_above_hull_meV_per_atom": 84, "magnetic_order": "antiferromagnetic"}, "notes_on_the_results": {"notes": ["In the calculated order, spins are parallel out to 2.78 Å, and opposed in all of the Co3–Co4 pairs at 2.84 Å and in none of the Co2–Co4 pairs at 3.23 Å. An element's sites are numbered as they come in the structure. The real crystal's pattern can be another.", "It isn't an altermagnet, since a translation takes one spin's atoms to the other's, which makes the two spins' bands the same at every k-point. None of the orders that were searched is one.", "The remaining notes are on the crystal's structure and ground state.", "The crystal's relaxation began in space group P-62m with 9 atoms in the primitive cell, and didn't keep that symmetry."]}}